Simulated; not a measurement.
{"material": "amorphous Ge₂₇Sb₁₀Se₃₄Te₂₉", "nominal_atomic_percent": {"Ge": 27.0, "Sb": 10.0, "Se": 34.0, "Te": 29.0}, "how_its_cells_were_made": "A learned potential (a NEP) cooled 6 melts of about 100 atoms (starting temperature 1200 K) at 0.7 K/ps, under 0.3 GPa, and another, PET-MAD, annealed them. VASP, in r²SCAN+rVV10 without spin, then relaxed each glass's atoms and volume at 0 K. The melts were cooled under a load, which was chosen to bring six trial glasses near their measured densities. So fast a quench leaves more disorder than a real glass has, and the composition may really crystallise or unmix.", "cells": 6, "density": {"method": "The volume that VASP's r²SCAN+rVV10 gave after the learned potential's quench.", "known_error": "It was about 4% under the measured density in 32 chalcogenide glasses and films.", "g_per_cm3": 5.0}, "thermal_conductivity": {"method": "Calculated by the harmonic theory of Allen and Feldman, in r²SCAN+rVV10 without spin, by our plane-wave PAW DFT code. That relaxed each cell's atoms again at its volume, to 0.003 eV/Å, and found its force constants by perturbation theory, at 300 eV and Γ. They were interpolated to 4×4×4 wavevectors, with the long-ranged forces of the Born charges. Those forces are left out in cell 4, and the levels there are smeared by 0.05 eV. A mode's diffusivity sums its couplings to the others by the heat flux, and we gave that sum's delta function a Gaussian's standard deviation of 0.33 to 0.34 meV, which is four spacings of the lower half of the modes. The modes have Bose–Einstein statistics, and the structure is frozen at every temperature. Anharmonicity, the long free paths of sound waves, any electrons' heat and a film's interfaces are left out.", "known_error": "It usually reads low, and it failed its check on changes. For about 35 chalcogenide glasses and films at room temperature, it gave a median of about 0.75 of the measured value, and 0.6 to 1.15 for eight in ten. Most bulk selenides read about 0.7, as did Ge₂Sb₂Te₅, the best-measured film, while one laboratory's films and two Te-rich glasses mostly read high. It followed the changes among bulk Ge–Ga–Se glasses, but among like tellurides it did worse than assuming none. Other temperatures are unchecked, and many such glasses soften or crystallise below 600 K.", "numerical_tests": "In tests on about ten chalcogenide cells, another k-point moved the value at 300 K by up to 4%, and the recommended 500 eV by about 1% at most. Leaving out the Born charges' forces lowered it by 2 to 6%. VASP's force constants, with our own sum, gave 7% more in one cell. Twice the atoms moved GeSe₂'s by −1 ± 3%.", "at_300_k_w_per_m_k": 0.14, "its_standard_error_over_the_cells": 0.002, "by_cell_at_300_k_w_per_m_k": {"1": 0.146, "2": 0.136, "3": 0.137, "4": 0.135, "5": 0.149, "6": 0.138}, "thermal_diffusivity_at_300_k_mm2_per_s": 0.112, "by_temperature_w_per_m_k": {"100 K": 0.13, "150 K": 0.136, "200 K": 0.139, "250 K": 0.14, "300 K": 0.14, "400 K": 0.141, "500 K": 0.141, "600 K": 0.142}, "notes_on_the_results": {"cautions": ["Cell 4: Its response to a field was very uneven, or off by over 10% by the program's estimate, so it was run again without the field."]}}, "minimum_thermal_conductivity": {"method": "Cahill and Pohl's formula, for comparison, with the speeds of sound from Voigt's averages of VASP's r²SCAN+rVV10 elastic constants. For those a learned potential proposed how the ions follow a strain.", "known_error": "It reads high. For about 35 chalcogenides, the value at 300 K was a median 1.3 times the measured one, and 1.1 to 2.1 for eight in ten. Such cells' Young's moduli average about 14% under the measured ones, so the speeds are probably a little low.", "longitudinal_and_transverse_speeds_km_per_s": [2.27, 1.21], "at_300_k_w_per_m_k": 0.26, "at_high_temperature_w_per_m_k": 0.26}, "thermodynamics": {"method": "Our harmonic sums over the same r²SCAN+rVV10 modes of our DFT code, at constant volume.", "known_error": "They weren't checked against measurements. They leave out anharmonicity, expansion, the glass transition and the configurational entropy.", "heat_capacity_j_per_g_k": {"100 K": 0.195, "150 K": 0.225, "200 K": 0.239, "250 K": 0.246, "300 K": 0.25, "400 K": 0.255, "500 K": 0.257, "600 K": 0.258}, "vibrational_entropy_at_300_k_j_per_k_and_mole_of_atoms": 44.2, "zero_point_energy_mev_per_atom": 23.2}, "vibrations": {"method": "Our sums over the same harmonic r²SCAN+rVV10 modes and Allen–Feldman diffusivities of our DFT code, with the cells pooled. A participation ratio is 1 where all atoms share a mode's energy equally.", "known_error": "They weren't checked against measurements. In four cells of various glasses, VASP's wavenumbers agreed within about 5 cm⁻¹ (root mean square). So small a cell describes the lowest band poorly, and overstates a localised mode's participation ratio.", "columns": ["per cent of the modes", "their mean diffusivity in mm²/s", "per cent of the conductivity at 300 K", "their mean participation ratio at Γ", "per cent of the infrared intensity at Γ, by the Born charges of cells 1, 2, 3, 5 and 6"], "by_wavenumber_per_cm": {"0 to 20": [2.8, 0.446, 11.5, 0.37, 0.3], "20 to 40": [9.8, 0.284, 25.8, 0.45, 2.2], "40 to 60": [12.7, 0.196, 23.0, 0.45, 3.4], "60 to 80": [12.8, 0.14, 16.5, 0.45, 5.4], "80 to 100": [10.7, 0.102, 10.1, 0.39, 5.9], "100 to 120": [7.1, 0.069, 4.4, 0.31, 7.4], "120 to 140": [5.4, 0.04, 2.0, 0.17, 7.9], "140 to 160": [6.2, 0.034, 1.8, 0.16, 8.8], "160 to 180": [6.1, 0.024, 1.3, 0.14, 8.6], "180 to 200": [5.4, 0.021, 1.0, 0.1, 9.1], "200 to 220": [5.2, 0.02, 0.9, 0.09, 9.6], "220 to 240": [4.2, 0.014, 0.5, 0.08, 8.6], "240 to 260": [3.8, 0.017, 0.5, 0.08, 8.6], "260 to 280": [3.9, 0.013, 0.4, 0.08, 7.0], "280 to 300": [3.2, 0.011, 0.3, 0.07, 6.6], "300 to 320": [0.6, 0.003, 0.0, 0.03, 0.7]}}, "dielectric_response": {"method": "Perturbation theory in r²SCAN+rVV10 by our DFT code, on one shifted k-point, with the ions' part from the harmonic modes at Γ. One soft mode can dominate that part in a cell, so these are medians over cells 1, 2, 3, 5 and 6.", "known_error": "These weren't checked against measurements, and defect levels in a quenched cell's gap can inflate them. In 99 chalcogenide cells the electronic constant was a median 6% above that of a method in VASP, and the static one 9%. In cells 1, 2, 3, 5 and 6, the program warned that the k-points may be too few for this response.", "electronic_dielectric_constant": 11.6, "static_dielectric_constant": 20.8, "mean_born_charges_e": {"Ge": 2.38, "Sb": 3.02, "Se": -1.77, "Te": -1.06}}, "run_times": ["r²SCAN+rVV10 relaxation, perturbation theory with a field and Allen–Feldman sums in our DFT code, 6 runs (100 atoms): 1,232 to 1,273 s each on 16 vCPUs (AMD EPYC).", "r²SCAN+rVV10 relaxation, perturbation theory and Allen–Feldman sums in our DFT code (100 atoms): 913 s on 16 vCPUs (AMD EPYC)."]}